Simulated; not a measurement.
{"formula": "RbMgFe2Br8", "space_group": "P1", "property": "band gap", "method": {"name": "HSE06, without phonons or spin–orbit coupling", "program": "dft", "known_error": "In our tests on 44 magnetic insulators of 3d metals, HSE06 missed the measured gap, mostly an edge of absorption, by 0.7 eV on average, and was usually too wide."}, "notes": ["The least direct gap is taken within one spin.", "HSE06's band edges were sought on its k-mesh, at points where the ground state's bands lie at or near their edges, and where its own levels pointed to a narrower gap. So a place that symmetry doesn't fix is usually taken from those bands, and is only rough.", "Coordinates of k are in the reciprocal axes of the conventional cell.", "The remaining notes are on the crystal's structure and ground state.", "r²SCAN+U+rVV10 can choose the wrong magnetic order, or give one to a crystal that really has none.", "With a U, an order of the d orbitals can distort a crystal far more than it really does."], "structure": {"cell": {"a": 6.631, "b": 6.66, "c": 9.419, "alpha": 90.17, "beta": 90.55, "gamma": 119.67}, "sites": [["Rb", "1a", 0, 0, 0], ["Mg", "1a", 0.0024, 0.0011, 0.5348], ["Fe", "1a", 0.3327, 0.6645, 0.2754], ["Fe", "1a", 0.6709, 0.337, 0.7627], ["Br", "1a", 0.0239, 0.3374, 0.6827], ["Br", "1a", 0.319, 0.9796, 0.6823], ["Br", "1a", 0.3244, 0.3183, 0.3469], ["Br", "1a", 0.329, 0.6614, 0.0288], ["Br", "1a", 0.6588, 0.3228, 0.0175], ["Br", "1a", 0.6686, 0.6869, 0.681], ["Br", "1a", 0.6795, 0.0039, 0.3466], ["Br", "1a", 0.9945, 0.6751, 0.3455]], "relaxed_in": "r²SCAN+U+rVV10 (U = 2.5 eV on Fe)", "starting_structure": "a calculated one from the Alexandria database"}, "values": {"band_gap_eV": 1.37, "gap_type": "between opposite spins", "valence_top_at": "zone-boundary point k = (0, 0, 0.5)", "conduction_bottom_at": "near k = (0.25, −0.58, 0.25)", "least_direct_gap_eV": 2.24, "least_direct_gap_at": "Γ", "sizes_of_the_largest_moments_within_atomic_spheres_μB": {"Fe": 3.92, "Br": 0.17}}, "ground_state": {"method": "r²SCAN+U+rVV10", "program": "dft", "energy_above_hull_meV_per_atom": 63, "band_gap_eV": 0.78, "magnetic_order": "ferrimagnetic", "kind_of_order_is_decided_in_this_method": false}, "notes_on_the_results": {"notes": ["The valence top is in the majority spin, and the conduction bottom in the other.", "The remaining notes are on the crystal's structure and ground state.", "The crystal's relaxation began in space group P-3 with 12 atoms in the primitive cell, and didn't keep that symmetry.", "Against the structure on which the magnetic orders were first compared, the lowest one's relaxation shifts atoms by up to 0.17 Å."]}, "run_times": {"this_property": ["HSE06 single point with band energies (12 atoms, 24 k-points, bands at 4 k-points, spin-polarised): 2.2 min on 16 vCPUs (Intel Xeon)."]}}